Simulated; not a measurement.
{"formula": "C", "crystal": "diamond", "space_group": "Fd-3m", "property": "how much a point defect lowers the lattice thermal conductivity", "of": {"defect": "Au on C's site", "site": "8a (0.125, 0.125, 0.125)", "charge": 0, "unpaired_electrons": 3, "guest's_distance_from_that_site_in_r²SCAN_Å": 0.0, "masses_amu": {"Au": 197.0, "C": 12.0}, "1e20_per_cm3_as_percent_of_the_atoms": 0.056}, "series": ["Defects on C's site in diamond, at a charge of 0, as scatterers of heat", "Au on C's site in diamond, at each charge, as a scatterer of heat", "Au on C's site in different crystals, at a charge of 0, as a scatterer of heat"], "method": {"programs": "VASP 6.6.1 for the forces, phono3py 4.13 for three-phonon scattering and the Boltzmann equation, FourPhonon 1.3 for four-phonon scattering, and our own scripts for the sum over the three lowest branches, isotope scattering (by Tamura's formula), relaxations, force constants and T-matrix", "steps": ["The defect's spin and starting structure were taken from a separate search of ours in VASP, among several structures. By that search's energies in r²SCAN, set against HSE06's band edges, this is its stable charge for Fermi levels from 1.85 to 3.63 eV above the valence-band top, in a gap of 5.3 eV.", "It was relaxed in r²SCAN in supercells of 64 and 216 sites, and from r²SCAN's structure in HSE06 and in PBEsol in 64, each at that method's own lattice constants, with its spin held. Since one k-point can distort a defect in the small supercell, r²SCAN relaxed it there with 4 symmetric ones, and the force that one alone then leaves was taken out of the other two methods' relaxations. Its distances and stretching constants are given for the large supercell in r²SCAN, and for the small one in the other two. ", "In each of those, force constants were calculated for the guest and its first neighbours, and for any far-moved or spin-bearing atoms and their neighbours, by moves of ±0.02 Å, with symmetry used for equivalent atoms. HSE06 and PBEsol take the change from the small supercell to the large one from r²SCAN. Further out, to about 7 Å, the change in the force constants comes from the defect's strain and the pure crystal's third-order constants.", "Each phonon's rate of scattering is the T-matrix's, which holds to all orders for one defect in an endless crystal (after Mingo and others, 2010). It's averaged over the defect's orientations, multiplied by the concentration, and added to the phonon's other rates. A rate that is given for a frequency is a weighted mean over the phonons within about 12% of it, each scaled to it as the fourth power (or within about 20% and as the square, for the pure crystal's). So near a sharp resonance it can be far from the rate at that very frequency. Mass and bonds interfere, so their separate parts don't add up to the whole. A resonance here is a frequency at which one scattering channel's phase shift rises through an odd multiple of π/2, where that channel scatters as strongly as it can. It may be sharp or very broad, and is counted only if the shift goes on by at least 0.1π before it falls back. The shifts are found with the crystal's spectrum smoothed over about 0.2% of its highest frequency, so a resonance that needs a sharper feature of that spectrum, such as a flat band's edge, isn't counted. In 200 tests on coarser grids of frequencies and wavevectors, 96% gave the same result within 3%. In the others the lowest resonance moved by up to 60%, or was found on only one grid.", "The pure crystal was relaxed in each method, at 0 K and with no thermal expansion. HSE06's was relaxed in r²SCAN with the hybrid's change in the forces and stress added, as found in a supercell of 64 atoms.", "Its harmonic force constants come from moving each atom by ±0.02 Å, in r²SCAN in a supercell of 216 atoms. HSE06's and PBEsol's are those, plus the method's own difference from r²SCAN in 64 atoms. Each supercell has one k-point, away from Γ, and a cutoff of 420 eV.", "Its third- and fourth-order constants were fitted to the forces in small, randomly shaken supercells, in r²SCAN and in PBEsol. HSE06 has no fit of its own. It takes r²SCAN's, with the third order multiplied by 1.06, the ratio of the two methods' cubic forces in one shaken supercell.", "The conductivity is the lattice's alone, with three-phonon, four-phonon and natural isotope scattering, and is a mean over directions unless one is named. Relaxation times were summed over a mesh of 29,791 wavevectors, except in the three lowest branches, which our own script summed over 6,000 distinct ones that crowd towards Γ. There the three- and four-phonon rates are interpolated, with the three-phonon ones near Γ calculated on meshes two and four times as fine. For longer waves than were calculated, both are taken to fall as the square of the frequency. What the full solution of the Boltzmann equation adds to the relaxation times' result was taken from a mesh of 9,261 wavevectors, and the tunnelling between branches was added."], "known_error": "This method missed our pass mark against measurements at 300 K. For 11 impurities that give few free carriers, r²SCAN's added thermal resistivity is typically off by a factor of 1.6, either way, where the mark was 1.5. The worst three are off by 2.5 to 3, and the conductivity itself typically by 22%. Of 21 pairs of their samples that differ clearly, 15 are in the right order. A twelfth impurity gave no result. The change in the force constants is cut off beyond the nearest atoms, in every method alike. Against r²SCAN's own forces for a frozen sound wave, on ten dopants, that put the bonds' part of the scattering off by about 10% in the middle of the acoustic band, and by a typical factor of 1.5 (2.7 at worst) at the lowest frequencies tested, either way. Against published calculations of 12 defects, r²SCAN's added resistivity is within 40% for nine. For three shallow dopants it's about two to four times smaller than theirs, which we haven't explained."}, "results": {"r²SCAN": {"mean_conductivity_at_300_K_W_per_m_K": {"pure": 2250, "1e17 per cm³": 2220, "1e18 per cm³": 2070, "1e19 per cm³": 1440, "1e20 per cm³": 453, "1e21 per cm³": 87.5}, "defects_per_cm3_that_lower_it_by": {"a tenth": 1.3e+18, "half": 2e+19}, "with_1e20_defects_per_cm3": {"fall_at_300_K_percent": 80, "added_thermal_resistivity_at_300_K_m_K_per_kW": 1.8, "conductivity_at_300_K_with_part_of_the_scattering_W_per_m_K": {"the change of mass alone": 486, "the change of the bonds alone": 800}, "other_conductivities_W_per_m_K": {"at 200 K": {"pure": 4770, "with_defects": 471}, "at 400 K": {"pure": 1540, "with_defects": 445}, "at 600 K": {"pure": 964, "with_defects": 403}, "with boundaries that limit free paths to 20 nm, at 300 K": {"pure": 77.9, "with_defects": 62.7}, "with boundaries that limit free paths to 100 nm, at 300 K": {"pure": 314, "with_defects": 172}, "with boundaries that limit free paths to 1000 nm, at 300 K": {"pure": 1220, "with_defects": 325}}, "below_which_half_of_the_heat_is_carried_by_relaxation_times_at_300_K": {"frequency_THz": {"pure": 14}, "free_path_nm": {"pure": 500}}, "mean_scattering_rates_of_phonons_at_300_K_per_ns": {"4 THz": {"by_the_defects": 260, "by_their_mass_alone": 34, "by_their_bonds_alone": 0.22, "in_the_pure_crystal": 4.3}, "6 THz": {"by_the_defects": 110, "by_their_mass_alone": 1600, "by_their_bonds_alone": 1.2, "in_the_pure_crystal": 8.7}, "8 THz": {"by_the_defects": 44, "by_their_mass_alone": 210, "by_their_bonds_alone": 4.3, "in_the_pure_crystal": 13}, "12 THz": {"by_the_defects": 46, "by_their_mass_alone": 73, "by_their_bonds_alone": 60, "in_the_pure_crystal": 19}, "16 THz": {"by_the_defects": 97, "by_their_mass_alone": 53, "by_their_bonds_alone": 170, "in_the_pure_crystal": 21}, "24 THz": {"by_the_defects": 110, "by_their_mass_alone": 76, "by_their_bonds_alone": 100, "in_the_pure_crystal": 40}}}, "lowest_resonance": {"frequency_THz": 4.6}, "the_guest's_neighbours": [{"to": "4 C", "distance_Å": 1.91, "stretching_constant_eV_per_Å2": 23.5}], "C's_neighbours_in_the_pure_crystal": [{"to": "4 C", "distance_Å": 1.54, "stretching_constant_eV_per_Å2": 13.8}], "principal_stiffnesses_against_moving_that_atom_alone_eV_per_Å2": {"Au": [41.2, 41.2, 41.2], "C in the pure crystal": [46.2, 46.2, 46.2]}}, "HSE06": {"mean_conductivity_at_300_K_W_per_m_K": {"pure": 2510, "1e17 per cm³": 2470, "1e18 per cm³": 2290, "1e19 per cm³": 1580, "1e20 per cm³": 490, "1e21 per cm³": 93.8}, "defects_per_cm3_that_lower_it_by": {"a tenth": 1.2e+18, "half": 1.9e+19}, "with_1e20_defects_per_cm3": {"fall_at_300_K_percent": 80, "added_thermal_resistivity_at_300_K_m_K_per_kW": 1.6, "conductivity_at_300_K_with_part_of_the_scattering_W_per_m_K": {"the change of mass alone": 509, "the change of the bonds alone": 907}, "other_conductivities_W_per_m_K": {"at 200 K": {"pure": 5440, "with_defects": 508}, "at 400 K": {"pure": 1700, "with_defects": 484}, "at 600 K": {"pure": 1060, "with_defects": 442}, "with boundaries that limit free paths to 20 nm, at 300 K": {"pure": 79.3, "with_defects": 64.4}, "with boundaries that limit free paths to 100 nm, at 300 K": {"pure": 323, "with_defects": 179}, "with boundaries that limit free paths to 1000 nm, at 300 K": {"pure": 1300, "with_defects": 346}}, "below_which_half_of_the_heat_is_carried_by_relaxation_times_at_300_K": {"frequency_THz": {"pure": 14}, "free_path_nm": {"pure": 580}}, "mean_scattering_rates_of_phonons_at_300_K_per_ns": {"4 THz": {"by_the_defects": 260, "by_their_mass_alone": 31, "by_their_bonds_alone": 0.21, "in_the_pure_crystal": 3.3}, "6 THz": {"by_the_defects": 100, "by_their_mass_alone": 1600, "by_their_bonds_alone": 1.1, "in_the_pure_crystal": 6.9}, "8 THz": {"by_the_defects": 42, "by_their_mass_alone": 230, "by_their_bonds_alone": 4.2, "in_the_pure_crystal": 11}, "12 THz": {"by_the_defects": 44, "by_their_mass_alone": 75, "by_their_bonds_alone": 63, "in_the_pure_crystal": 17}, "16 THz": {"by_the_defects": 93, "by_their_mass_alone": 55, "by_their_bonds_alone": 160, "in_the_pure_crystal": 19}, "24 THz": {"by_the_defects": 110, "by_their_mass_alone": 75, "by_their_bonds_alone": 100, "in_the_pure_crystal": 38}}}, "lowest_resonance": {"frequency_THz": 4.6}, "the_guest's_neighbours": [{"to": "4 C", "distance_Å": 1.89, "stretching_constant_eV_per_Å2": 26.0}], "C's_neighbours_in_the_pure_crystal": [{"to": "4 C", "distance_Å": 1.53, "stretching_constant_eV_per_Å2": 15.6}], "principal_stiffnesses_against_moving_that_atom_alone_eV_per_Å2": {"Au": [42.6, 42.6, 42.6], "C in the pure crystal": [48.9, 48.9, 48.9]}}, "PBEsol": {"mean_conductivity_at_300_K_W_per_m_K": {"pure": 2220, "1e17 per cm³": 2190, "1e18 per cm³": 2040, "1e19 per cm³": 1430, "1e20 per cm³": 457, "1e21 per cm³": 87.9}, "defects_per_cm3_that_lower_it_by": {"a tenth": 1.3e+18, "half": 2e+19}, "with_1e20_defects_per_cm3": {"fall_at_300_K_percent": 79, "added_thermal_resistivity_at_300_K_m_K_per_kW": 1.7, "conductivity_at_300_K_with_part_of_the_scattering_W_per_m_K": {"the change of mass alone": 485, "the change of the bonds alone": 815}, "other_conductivities_W_per_m_K": {"at 200 K": {"pure": 4770, "with_defects": 479}, "at 400 K": {"pure": 1510, "with_defects": 447}, "at 600 K": {"pure": 934, "with_defects": 401}, "with boundaries that limit free paths to 20 nm, at 300 K": {"pure": 79.5, "with_defects": 64.2}, "with boundaries that limit free paths to 100 nm, at 300 K": {"pure": 319, "with_defects": 175}, "with boundaries that limit free paths to 1000 nm, at 300 K": {"pure": 1210, "with_defects": 330}}, "below_which_half_of_the_heat_is_carried_by_relaxation_times_at_300_K": {"frequency_THz": {"pure": 14}, "free_path_nm": {"pure": 490}}, "mean_scattering_rates_of_phonons_at_300_K_per_ns": {"4 THz": {"by_the_defects": 390, "by_their_mass_alone": 39, "by_their_bonds_alone": 0.24, "in_the_pure_crystal": 4.1}, "6 THz": {"by_the_defects": 95, "by_their_mass_alone": 1500, "by_their_bonds_alone": 1.3, "in_the_pure_crystal": 8.2}, "8 THz": {"by_the_defects": 42, "by_their_mass_alone": 180, "by_their_bonds_alone": 4.7, "in_the_pure_crystal": 13}, "12 THz": {"by_the_defects": 46, "by_their_mass_alone": 69, "by_their_bonds_alone": 70, "in_the_pure_crystal": 19}, "16 THz": {"by_the_defects": 110, "by_their_mass_alone": 54, "by_their_bonds_alone": 160, "in_the_pure_crystal": 22}, "24 THz": {"by_the_defects": 110, "by_their_mass_alone": 80, "by_their_bonds_alone": 97, "in_the_pure_crystal": 42}}}, "lowest_resonance": {"frequency_THz": 4.5}, "the_guest's_neighbours": [{"to": "4 C", "distance_Å": 1.89, "stretching_constant_eV_per_Å2": 25.1}], "C's_neighbours_in_the_pure_crystal": [{"to": "4 C", "distance_Å": 1.54, "stretching_constant_eV_per_Å2": 14.2}], "principal_stiffnesses_against_moving_that_atom_alone_eV_per_Å2": {"Au": [41.0, 41.0, 41.0], "C in the pure crystal": [45.1, 45.1, 45.1]}}}, "agreement": "At 300 K, 1e20 of these defects per cm³ lower the mean conductivity by 80% in r²SCAN, 80% in HSE06 and 79% in PBEsol. So the methods agree closely on the added resistivity, whose largest value is 1.08 times the smallest. Beside that of the C that it replaces, the guest's mean stiffness is 11% lower in r²SCAN, 13% lower in HSE06 and 9% lower in PBEsol. In every method the change of mass alone scatters more than that of the bonds. The lowest resonance is at 4.6 THz in r²SCAN, 4.6 THz in HSE06 and 4.5 THz in PBEsol.", "structure": {"host": {"cell_in_Å": {"r²SCAN": {"a": 3.561}, "HSE06": {"a": 3.543}, "PBEsol": {"a": 3.555}}, "sites_in_r²SCAN": [["C", "8a", 0.125, 0.125, 0.125]], "origin_choice": 2, "starting_structure": "a measured one from the Crystallography Open Database"}, "the_guest's_place_in_r²SCAN_as_fractions_of_the_cell": [0.125, 0.125, 0.125], "nearby_atoms_in_r²SCAN_in_Å_from_the_guest_with_x_along_a_and_y_in_the_plane_of_a_and_b": [["Au", 0.0, 0.0, 0.0], ["C", -1.1, 1.1, 1.1], ["C", 1.1, -1.1, 1.1], ["C", 1.1, 1.1, -1.1], ["C", -1.1, -1.1, -1.1], ["C", -0.02, 1.83, 1.83], ["C", -0.02, -1.83, -1.83], ["C", -1.83, -1.83, -0.02], ["C", -1.83, 0.02, 1.83], ["C", 1.83, 1.83, -0.02], ["C", 1.83, 0.02, -1.83], ["C", 0.02, 1.83, -1.83], ["C", -1.83, -0.02, -1.83], ["C", -1.83, 1.83, 0.02], ["C", 0.02, -1.83, 1.83], ["C", 1.83, -1.83, 0.02], ["C", 1.83, -0.02, 1.83]]}, "notes": {"on all the methods": ["These values are for this defect alone, spread at random, with no clusters or precipitates. The higher concentrations may be far more than the crystal can dissolve.", "Scattering by the defect's spin, or by its hopping between equivalent distortions, is left out.", "Spin–orbit coupling is left out.", "In r²SCAN, the added resistivity at 1e20 per cm³ changes by 0.95% without the finest mesh of wavevectors, by relaxation times.", "In the small supercell, one k-point leaves a force of up to 0.30 eV/Å in r²SCAN on the structure that was relaxed with several. So the defect feels its periodic images strongly there, and the other methods' differences from r²SCAN are less sure.", "The pure crystal's own force constants and scattering rates were calculated once beforehand, in 65 core-hours, which the runs below leave out."]}, "run_times": ["r²SCAN relaxation in VASP, 2 runs (64 to 216 atoms): 249 to 552 s each on 32 vCPUs (AMD EPYC).", "r²SCAN relaxation in VASP (64 atoms): 61 s on 16 vCPUs (AMD EPYC).", "r²SCAN force constants in VASP (64 atoms): 449 s on 16 vCPUs (AMD EPYC).", "the change in the force constants, and the supercell's stability, 4 runs: 1 to 3 s each on 4 vCPUs (AMD EPYC).", "r²SCAN force constants in VASP, 3 runs (216 atoms): 648 to 1,342 s each on 32 vCPUs (AMD EPYC, Intel Xeon).", "the T-matrix, and the Boltzmann equation in phono3py, 3 runs: 331 to 465 s each on 16 vCPUs (AMD EPYC, Intel Xeon).", "the scattering's phase shifts, for any resonances, 3 runs: 99 to 109 s each on 16 vCPUs (AMD EPYC).", "HSE06 relaxation in VASP (64 atoms): 236 s on 16 vCPUs (AMD EPYC).", "HSE06 single point, with the orbitals' phases, in VASP (64 atoms): 156 s on 16 vCPUs (Intel Xeon).", "HSE06 force constants in VASP (64 atoms): 1,358 s on 16 vCPUs (Intel Xeon).", "PBEsol relaxation in VASP (64 atoms): 68 s on 16 vCPUs (AMD EPYC).", "PBEsol force constants in VASP (64 atoms): 191 s on 16 vCPUs (AMD EPYC)."]}